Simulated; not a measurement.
{"formula": "Rb2Li2PaTe4", "space_group": "C2/m", "property": "electric field gradients and quadrupole couplings", "method": {"name": "r²SCAN+rVV10", "program": "dft", "known_error": "In our tests on 74 crystals, none a known magnet or with a U, 83 quadrupole couplings lay typically 10% from the measured ones, but small ones can be far off, and in four salts with nearly degenerate d orbitals Fe's Mössbauer splittings were mostly 1.6 to 3 times too large."}, "notes": ["The gradients are for atoms at rest. Vzz is the tensor's principal value of largest size. A coupling is the size of eQVzz/h, for the isotope's tabulated quadrupole moment Q (Stone, IAEA, INDC(NDS)-0833, 2021). A site's number counts its element's sites in the structure's order.", "Spin–orbit coupling is left out, which can move the gradients at and beside Pa and Te. In our tests it moved some heavy elements' by next to nothing, and Bi's in Bi₂Se₃ by over half.", "The gradients are those of the magnetic state, whose order, uneven filling of the orbitals or slight distortion can give a site a gradient or an asymmetry that the structure's symmetry forbids. Where it makes a site's atoms differ, the largest is given. An NQR line leaves out the hyperfine field of that order, which would split it.", "The remaining notes are on the crystal's structure and ground state.", "Few compounds of Pa have been made, so a missing competing phase is likelier than usual.", "A partly filled 5f shell has several states in r²SCAN, and a calculation can end in one that is up to 0.1 eV per atom above the lowest, with another gap and another ranking of the magnetic orders.", "With moments on an open 5f shell, the gap in r²SCAN+rVV10 was typically one to two thirds of HSE06's in our tests, both without spin–orbit coupling, which may narrow them.", "With spin–orbit coupling a gap in r²SCAN+rVV10 is usually too narrow, so it needn't be nearer the real one than the gap without.", "r²SCAN+rVV10 can choose the wrong magnetic order, or give one to a crystal that really has none."], "caution": "Some of these results are doubtful; see the notes after them.", "values": {"sites": {"Rb": {"Vzz_1e21_V_per_m2": -1.42, "asymmetry": 0.02, "isotope": "87Rb", "quadrupole_coupling_size_MHz": 4.6, "highest_NQR_line_MHz": 2.3}, "Li": {"Vzz_1e21_V_per_m2": -0.03, "asymmetry": 0.39, "Vzz_axis": "along b", "isotope": "7Li", "quadrupole_coupling_size_MHz": 0.029, "highest_NQR_line_MHz": 0.015}, "Pa": {"Vzz_1e21_V_per_m2": null}, "Te1": {"Vzz_1e21_V_per_m2": 3.33, "asymmetry": 0.81}, "Te2": {"Vzz_1e21_V_per_m2": 2.96, "asymmetry": 0.73}}}, "structure": {"cell": {"a": 16.629, "b": 4.58, "c": 8.457, "beta": 109.86}, "sites": [["Rb", "4i", 0.1374, 0, 0.565], ["Li", "4i", 0.3184, 0, 0.0121], ["Pa", "2a", 0, 0, 0], ["Te", "4i", 0.1959, 0, 0.1765], ["Te", "4i", 0.4846, 0, 0.2386]], "relaxed_in": "r²SCAN+rVV10", "starting_structure": "a calculated one from the Alexandria database"}, "ground_state": {"method": "r²SCAN+rVV10", "program": "dft", "energy_above_hull_meV_per_atom": 0, "magnetic_order": "antiferromagnetic"}, "notes_on_the_results": {"notes": ["In 10²¹ V/m², Vzz comes out as +8.94 (asymmetry 0.91) at Pa. That isn't given as a value, since the f shell may be partly filled, and this calculation can't be relied on for which of its orbitals are filled.", "Where the asymmetry is near 1, Vzz's sign and axis say little.", "The remaining notes are on the crystal's structure and ground state.", "The ground state's moments on protactinium are the spins alone, without the orbital moments that spin–orbit coupling brings. The real moments on protactinium, and their order, may be quite different, or they may vanish."]}, "run_times": {"this_property": ["r²SCAN+rVV10 single point with electric field gradients (18 atoms, 64 k-points, spin-polarised): 1.7 min on 16 vCPUs (Intel Xeon)."]}}